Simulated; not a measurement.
{"series": "Selective deposition: a molecule's loss from a layer of SiMe₂(NMe₂)₂ [bis(dimethylamino)dimethylsilane] on a disordered RuO₂ layer on Ru(0001), with 3.8 OH per nm² (a model of ruthenium's native oxide), by each co-reactant", "what_changes": "the co-reactant", "about": "These values are gathered from the members' own records, and the series may have further members that aren't given here. A pair of members is compared in the methods that have both. The methods disagree on it if two put it in opposite orders, each by more than any stated margin, and it's otherwise too close to tell if one is within that margin. Signs are counted likewise. A percentage is null where the mean size is within the margin. Agreement between methods doesn't show that they're right.", "quantities": [{"quantity": "the energy of the fastest reaction's top, from the reactants, in eV", "methods_and_checks": ["Each member is the first loss from one small, full layer, of a molecule from its better-held half (or of the nearest pairs, for a disulfide). A molecule's going back as it came is left out of the losses by heat. Which sorts were searched depends on what lies near those molecules, such as a proton of the face's, so a difference between members may be their packings' doing. A lower path, or another reaction altogether, may exist. Plane-wave PAW DFT on slabs in the DFT code. Learned potentials proposed the structures, r²SCAN+rVV10 converged them, and any other method is a single point on those. Energies have no zero-point terms. The fastest of the searched reactions is taken for each member, by transition-state theory at 250 °C and 10 Pa, so its sort can change along the series. No rate can exceed the gas's collisions with a site. A star marks what is bound to the surface, and an amorphous face is one small patch, whose sites may not be typical. A product can fall back until its by-product leaves, or until a further step uses it up, which is assumed to take a second. An H atom that splits off an arriving molecule on a metal is assumed not to return. This method's transition states missed our check against measurements: r²SCAN+rVV10 put 18 of 19, mostly of small molecules on silicon and metals, lower against the gas than experiments do, and was off by 0.38 eV on average (76% of their mean size, or 3.7 decades in a rate at 250 °C), and rev-vdW-DF2 by 0.30 eV (59%). A second check judged r²SCAN+rVV10's mean errors by pass marks that we fixed beforehand. Its measurements are mostly of small molecules, and its desorptions mostly of weakly bound ones, near 200 K. The 55 free-energy barriers to desorption from metals were 22% off, mostly too high, which passes, but is no better than guessing one value for all (rev-vdW-DF2 was 30% off, mostly too low, and misses). Without Au and Ag r²SCAN+rVV10's error is 32%, which would miss. The 31 on bare oxides and graphite were 18% off, which passes (rev-vdW-DF2 was 29% off, and misses). The 20 prefactors of desorption were 1.5 decades off, mostly too high, which only just passes, but is no better than guessing one value for all. The 16 free-energy barriers to a first reaction on metals were 26% off, mostly too low, which misses (rev-vdW-DF2 was 26% off, mostly too low, and misses). The 14 free-energy barriers to a layer's decomposition on metals were 51% off, mostly too high, which misses, and is no better than guessing one value for all (rev-vdW-DF2 was 50% off, and misses). The worst was four times too high, in a perfect layer that left its fragments no free site, and 3 more layers gave no value. The 10 chances that a precursor reacts at a collision were 4.2 decades off, too high in 8, which misses, and is no better than guessing one value for all (rev-vdW-DF2 was 4.0 decades off, too high in 8, and misses). About half of those references are our estimates from the dose that saturates a face, whereas the calculation is for its best site. The 12 chances that H₂ or CH₄ reacts at a collision with a metal were 1.6 decades off, too high in 12, which passes (rev-vdW-DF2 was 1.0 decades off, too high in 10, and passes). The 43 full layers' densities were 27% off, which misses. On metals the outcome was right for 42 of 43 molecules that react on heating, and 18 of 27 that leave whole, which misses. Another 5 of its slowest cases hadn't ended. No rate was checked for a precursor of Mo, Ru or Hf, on a native oxide, or for any precursor on a layer. These are calculated steps on ideal slabs, and no forecast of whether or where a film grows, even where the methods agree. A rule that we built on such steps called 22 of 50 published cases of selective deposition rightly (44%), where always saying “no selectivity” gets 25."], "members": [{"member": "H₂ [hydrogen]", "note": "C₄H₁₂NOSi* + H₂ → C₄H₁₃NOSi + H*. Bonds changed as its surface was relaxed, so that may differ from its description. In r²SCAN+rVV10 its products lie 0.74 eV above that top, which can matter more to its rate. The layer is crowded, in that its weakest molecule gains 0.4 eV less than a lone one in r²SCAN+rVV10. Any one molecule's loss can relieve that, so a fast loss may only thin the layer. ", "r²SCAN+rVV10": 0.21, "rev-vdW-DF2": 0.22, "optB88-vdW": 0.21}, {"member": "H₂O [water]", "note": "C₄H₁₂NOSi* + H₂O → C₄H₁₃NOSi + OH*. A stretch of its way has no located saddle, and a higher one may lie there. In r²SCAN+rVV10 its products lie 0.65 eV above that top, which can matter more to its rate. The face has rearranged under the bound molecule, in that 1 of its Ru–O bonds parted. The binding includes that, and no barrier to it was searched for. The layer is crowded, in that its weakest molecule gains 0.4 eV less than a lone one in r²SCAN+rVV10. Any one molecule's loss can relieve that, so a fast loss may only thin the layer. ", "r²SCAN+rVV10": -0.08, "rev-vdW-DF2": 0.14, "optB88-vdW": 0.07}], "agreement": {"margin": 0.03, "all methods": {"on_each_member's_sign": {"agree": 1, "disagree": 1}, "on_each_pair's_order": {"agree": 1, "disagree": 0}}, "rev-vdW-DF2 against r²SCAN+rVV10": {"on_each_member's_sign": {"agree": 1, "disagree": 1}, "on_each_pair's_order": {"agree": 1, "disagree": 0}, "mean_difference": 0.115, "mean_absolute_difference_as_percent_of_the_mean_size": 79.3, "mean_absolute_difference_in_changes_between_members_as_percent_of_their_mean_size": 72.4}, "optB88-vdW against r²SCAN+rVV10": {"on_each_member's_sign": {"agree": 1, "disagree": 1}, "on_each_pair's_order": {"agree": 1, "disagree": 0}, "mean_difference": 0.075, "mean_absolute_difference_as_percent_of_the_mean_size": 51.7, "mean_absolute_difference_in_changes_between_members_as_percent_of_their_mean_size": 51.7}}}, {"quantity": "the fastest reaction's barrier from the bound molecule, in eV", "methods_and_checks": ["Each member is the first loss from one small, full layer, of a molecule from its better-held half (or of the nearest pairs, for a disulfide). A molecule's going back as it came is left out of the losses by heat. Which sorts were searched depends on what lies near those molecules, such as a proton of the face's, so a difference between members may be their packings' doing. A lower path, or another reaction altogether, may exist. Plane-wave PAW DFT on slabs in the DFT code. Learned potentials proposed the structures, r²SCAN+rVV10 converged them, and any other method is a single point on those. Energies have no zero-point terms. The fastest of the searched reactions is taken for each member, by transition-state theory at 250 °C and 10 Pa, so its sort can change along the series. No rate can exceed the gas's collisions with a site. A star marks what is bound to the surface, and an amorphous face is one small patch, whose sites may not be typical. A product can fall back until its by-product leaves, or until a further step uses it up, which is assumed to take a second. An H atom that splits off an arriving molecule on a metal is assumed not to return. This method's transition states missed our check against measurements: r²SCAN+rVV10 put 18 of 19, mostly of small molecules on silicon and metals, lower against the gas than experiments do, and was off by 0.38 eV on average (76% of their mean size, or 3.7 decades in a rate at 250 °C), and rev-vdW-DF2 by 0.30 eV (59%). A second check judged r²SCAN+rVV10's mean errors by pass marks that we fixed beforehand. Its measurements are mostly of small molecules, and its desorptions mostly of weakly bound ones, near 200 K. The 55 free-energy barriers to desorption from metals were 22% off, mostly too high, which passes, but is no better than guessing one value for all (rev-vdW-DF2 was 30% off, mostly too low, and misses). Without Au and Ag r²SCAN+rVV10's error is 32%, which would miss. The 31 on bare oxides and graphite were 18% off, which passes (rev-vdW-DF2 was 29% off, and misses). The 20 prefactors of desorption were 1.5 decades off, mostly too high, which only just passes, but is no better than guessing one value for all. The 16 free-energy barriers to a first reaction on metals were 26% off, mostly too low, which misses (rev-vdW-DF2 was 26% off, mostly too low, and misses). The 14 free-energy barriers to a layer's decomposition on metals were 51% off, mostly too high, which misses, and is no better than guessing one value for all (rev-vdW-DF2 was 50% off, and misses). The worst was four times too high, in a perfect layer that left its fragments no free site, and 3 more layers gave no value. The 10 chances that a precursor reacts at a collision were 4.2 decades off, too high in 8, which misses, and is no better than guessing one value for all (rev-vdW-DF2 was 4.0 decades off, too high in 8, and misses). About half of those references are our estimates from the dose that saturates a face, whereas the calculation is for its best site. The 12 chances that H₂ or CH₄ reacts at a collision with a metal were 1.6 decades off, too high in 12, which passes (rev-vdW-DF2 was 1.0 decades off, too high in 10, and passes). The 43 full layers' densities were 27% off, which misses. On metals the outcome was right for 42 of 43 molecules that react on heating, and 18 of 27 that leave whole, which misses. Another 5 of its slowest cases hadn't ended. No rate was checked for a precursor of Mo, Ru or Hf, on a native oxide, or for any precursor on a layer. These are calculated steps on ideal slabs, and no forecast of whether or where a film grows, even where the methods agree. A rule that we built on such steps called 22 of 50 published cases of selective deposition rightly (44%), where always saying “no selectivity” gets 25."], "members": [{"member": "H₂ [hydrogen]", "note": "C₄H₁₂NOSi* + H₂ → C₄H₁₃NOSi + H*. Bonds changed as its surface was relaxed, so that may differ from its description. In r²SCAN+rVV10 its products lie 0.74 eV above that top, which can matter more to its rate. The layer is crowded, in that its weakest molecule gains 0.4 eV less than a lone one in r²SCAN+rVV10. Any one molecule's loss can relieve that, so a fast loss may only thin the layer. ", "r²SCAN+rVV10": 0.27, "rev-vdW-DF2": 0.27, "optB88-vdW": 0.29}, {"member": "H₂O [water]", "note": "C₄H₁₂NOSi* + H₂O → C₄H₁₃NOSi + OH*. A stretch of its way has no located saddle, and a higher one may lie there. In r²SCAN+rVV10 its products lie 0.65 eV above that top, which can matter more to its rate. The face has rearranged under the bound molecule, in that 1 of its Ru–O bonds parted. The binding includes that, and no barrier to it was searched for. The layer is crowded, in that its weakest molecule gains 0.4 eV less than a lone one in r²SCAN+rVV10. Any one molecule's loss can relieve that, so a fast loss may only thin the layer. ", "r²SCAN+rVV10": 0.65, "rev-vdW-DF2": 0.58, "optB88-vdW": 0.54}], "agreement": {"margin": 0.03, "all methods": {"on_each_member's_sign": {"agree": 2, "disagree": 0}, "on_each_pair's_order": {"agree": 1, "disagree": 0}}, "rev-vdW-DF2 against r²SCAN+rVV10": {"on_each_member's_sign": {"agree": 2, "disagree": 0}, "on_each_pair's_order": {"agree": 1, "disagree": 0}, "mean_difference": -0.035, "mean_absolute_difference_as_percent_of_the_mean_size": 7.6, "mean_absolute_difference_in_changes_between_members_as_percent_of_their_mean_size": 18.4}, "optB88-vdW against r²SCAN+rVV10": {"on_each_member's_sign": {"agree": 2, "disagree": 0}, "on_each_pair's_order": {"agree": 1, "disagree": 0}, "mean_difference": -0.045, "mean_absolute_difference_as_percent_of_the_mean_size": 14.1, "mean_absolute_difference_in_changes_between_members_as_percent_of_their_mean_size": 34.2}}}, {"quantity": "the fastest reaction's effective free-energy barrier G at 250 °C and 10 Pa, in eV, such that its rate for a site is (kT/h) exp(−G/kT)", "methods_and_checks": ["Each member is the first loss from one small, full layer, of a molecule from its better-held half (or of the nearest pairs, for a disulfide). A molecule's going back as it came is left out of the losses by heat. Which sorts were searched depends on what lies near those molecules, such as a proton of the face's, so a difference between members may be their packings' doing. A lower path, or another reaction altogether, may exist. Plane-wave PAW DFT on slabs in the DFT code. Learned potentials proposed the structures, r²SCAN+rVV10 converged them, and any other method is a single point on those. Energies have no zero-point terms. The fastest of the searched reactions is taken for each member, by transition-state theory at 250 °C and 10 Pa, so its sort can change along the series. No rate can exceed the gas's collisions with a site. A star marks what is bound to the surface, and an amorphous face is one small patch, whose sites may not be typical. A product can fall back until its by-product leaves, or until a further step uses it up, which is assumed to take a second. An H atom that splits off an arriving molecule on a metal is assumed not to return. This method's transition states missed our check against measurements: r²SCAN+rVV10 put 18 of 19, mostly of small molecules on silicon and metals, lower against the gas than experiments do, and was off by 0.38 eV on average (76% of their mean size, or 3.7 decades in a rate at 250 °C), and rev-vdW-DF2 by 0.30 eV (59%). A second check judged r²SCAN+rVV10's mean errors by pass marks that we fixed beforehand. Its measurements are mostly of small molecules, and its desorptions mostly of weakly bound ones, near 200 K. The 55 free-energy barriers to desorption from metals were 22% off, mostly too high, which passes, but is no better than guessing one value for all (rev-vdW-DF2 was 30% off, mostly too low, and misses). Without Au and Ag r²SCAN+rVV10's error is 32%, which would miss. The 31 on bare oxides and graphite were 18% off, which passes (rev-vdW-DF2 was 29% off, and misses). The 20 prefactors of desorption were 1.5 decades off, mostly too high, which only just passes, but is no better than guessing one value for all. The 16 free-energy barriers to a first reaction on metals were 26% off, mostly too low, which misses (rev-vdW-DF2 was 26% off, mostly too low, and misses). The 14 free-energy barriers to a layer's decomposition on metals were 51% off, mostly too high, which misses, and is no better than guessing one value for all (rev-vdW-DF2 was 50% off, and misses). The worst was four times too high, in a perfect layer that left its fragments no free site, and 3 more layers gave no value. The 10 chances that a precursor reacts at a collision were 4.2 decades off, too high in 8, which misses, and is no better than guessing one value for all (rev-vdW-DF2 was 4.0 decades off, too high in 8, and misses). About half of those references are our estimates from the dose that saturates a face, whereas the calculation is for its best site. The 12 chances that H₂ or CH₄ reacts at a collision with a metal were 1.6 decades off, too high in 12, which passes (rev-vdW-DF2 was 1.0 decades off, too high in 10, and passes). The 43 full layers' densities were 27% off, which misses. On metals the outcome was right for 42 of 43 molecules that react on heating, and 18 of 27 that leave whole, which misses. Another 5 of its slowest cases hadn't ended. No rate was checked for a precursor of Mo, Ru or Hf, on a native oxide, or for any precursor on a layer. These are calculated steps on ideal slabs, and no forecast of whether or where a film grows, even where the methods agree. A rule that we built on such steps called 22 of 50 published cases of selective deposition rightly (44%), where always saying “no selectivity” gets 25."], "members": [{"member": "H₂ [hydrogen]", "note": "C₄H₁₂NOSi* + H₂ → C₄H₁₃NOSi + H*. Bonds changed as its surface was relaxed, so that may differ from its description. In r²SCAN+rVV10 its products lie 0.74 eV above that top, which can matter more to its rate. In r²SCAN+rVV10 that rate is 10^-0.4 s⁻¹. The layer is crowded, in that its weakest molecule gains 0.4 eV less than a lone one in r²SCAN+rVV10. Any one molecule's loss can relieve that, so a fast loss may only thin the layer. ", "r²SCAN+rVV10": 1.4, "rev-vdW-DF2": 1.28, "optB88-vdW": 1.56}, {"member": "H₂O [water]", "note": "C₄H₁₂NOSi* + H₂O → C₄H₁₃NOSi + OH*. A stretch of its way has no located saddle, and a higher one may lie there. In r²SCAN+rVV10 its products lie 0.65 eV above that top, which can matter more to its rate. In r²SCAN+rVV10 that rate is 10^1.0 s⁻¹. The face has rearranged under the bound molecule, in that 1 of its Ru–O bonds parted. The binding includes that, and no barrier to it was searched for. The layer is crowded, in that its weakest molecule gains 0.4 eV less than a lone one in r²SCAN+rVV10. Any one molecule's loss can relieve that, so a fast loss may only thin the layer. ", "r²SCAN+rVV10": 1.25, "rev-vdW-DF2": 1.46, "optB88-vdW": 1.41}], "agreement": {"margin": 0.05, "all methods": {"on_each_member's_sign": {"agree": 2, "disagree": 0}, "on_each_pair's_order": {"agree": 0, "disagree": 1}}, "rev-vdW-DF2 against r²SCAN+rVV10": {"on_each_member's_sign": {"agree": 2, "disagree": 0}, "on_each_pair's_order": {"agree": 0, "disagree": 1}, "mean_difference": 0.045, "mean_absolute_difference_as_percent_of_the_mean_size": 12.5, "mean_absolute_difference_in_changes_between_members_as_percent_of_their_mean_size": 220.0}, "optB88-vdW against r²SCAN+rVV10": {"on_each_member's_sign": {"agree": 2, "disagree": 0}, "on_each_pair's_order": {"agree": 1, "disagree": 0}, "mean_difference": 0.16, "mean_absolute_difference_as_percent_of_the_mean_size": 12.1, "mean_absolute_difference_in_changes_between_members_as_percent_of_their_mean_size": 0.0}}}]}